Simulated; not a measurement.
{"formula": "CaAg2SiSe4", "space_group": "I222", "property": "point defect", "of": {"defect": "Li on Ca's site"}, "method": {"name": "r²SCAN+rVV10 supercell at one k-point, searched from several starting structures in PBEsol, corrected for its size, and set against HSE06's band edges", "program": "VASP 6.6.1, with our DFT code for the band edges and the permittivity, and pydefect 0.10.1 for the correction", "known_error": "Twenty-four acceptors' levels were 0.26 eV from measured ones on average, and mostly too deep; formation energies were 0.5 eV off for Schottky and Frenkel pairs, nearly all in halides, and a like calculation of neutral oxygen vacancies was 0.8 eV off."}, "notes": ["Charges from +1 to −1 were calculated, in a supercell of 48 atoms whose images lie 10.4 Å apart. There, at one mean-value k-point, away from Γ, VASP relaxed nine defect structures with PBEsol, and then, with r²SCAN+rVV10, the best at each charge that the defect held. A relaxation stops, often at its first step in the second functional, once it is predicted to gain under 4 meV more in the first or 8 meV in the second, and that gain is counted. One that runs out of steps may have up to 50 meV left. The size correction (after Kumagai and Oba) uses a static permittivity of 11.0 to 18.7 by axis.", "Only the nearest neighbours are listed, so longer bonds may be left out.", "The remaining notes are on the crystal's structure and ground state.", "r²SCAN+rVV10 puts Cu's and Ag's filled d levels too high, so such a compound's gap is typically 0.6 to 1.1 eV too narrow, and can close."], "caution": "Some of these results are doubtful; see the notes after them.", "structure": {"cell": {"a": 7.099, "b": 7.331, "c": 7.322}, "sites": [["Ag", "4g", 0, 0.2983, 0], ["Ca", "2b", 0.5, 0, 0], ["Si", "2c", 0, 0, 0.5], ["Se", "8k", 0.1851, 0.1773, 0.318]], "relaxed_in": "r²SCAN+rVV10", "starting_structure": "a calculated one, made by putting other elements into a structure from the Materials Project or the Crystallography Open Database and relaxing it with the learned potential PET-OMat"}, "values": {"host_band_gap_eV": 0.8, "stable_charges": [0, -1], "transition_levels": [{"charges": "0/-1", "above_valence_band_eV": 0.02, "below_conduction_band_eV": 0.78, "kind": "shallow acceptor"}], "formation_energy_with_fermi_level_at_valence_band_top_eV": {"0": -0.57, "-1": -0.55}, "formation_energy_with_fermi_level_in_mid_gap_eV": -0.96, "growth_for_these_energies": {"favours_the_defect": "most", "chemical_potentials_from_elements_at_0_K_eV": {"Li": -2.23, "Ca": -4.66}, "in_equilibrium_with": ["the phases into which the crystal would decompose, in its place", "solid CaSe from the Materials Project", "solid SiSe₂ (structure by analogy)", "solid Ag₈SiSe₆ from Alexandria", "solid AgSe₂ (structure by analogy)", "solid Li₄SiSe₄ from our own calculations"]}}, "ground_state": {"method": "r²SCAN+rVV10", "program": "our DFT code", "energy_above_hull_meV_per_atom": 42, "magnetic_order": "none"}, "notes_on_the_results": {"notes": ["Its formation energy is below zero at every Fermi level, so either the crystal takes up this defect in bulk, or a competing phase that would limit it isn't listed.", "Aligned by the mean electrostatic potential, HSE06's valence-band top lies 0.30 eV below r²SCAN+rVV10's, and its conduction-band bottom 0.18 eV above r²SCAN+rVV10's, whose gap is 0.32 eV with the supercell's settings. Unless it is said below, a deep level stays put while those edges move, so its depth changes by that edge's shift.", "The level (0/−1) is shallow: no deeper state of its hole was found by a search that began in PBEsol, and a hydrogen-like model with a calculated band mass of 0.32 free-electron masses binds it by roughly 0.02 eV.", "At a charge of −1, it has 4 Se at 2.67 to 2.90 Å and 1 Si at 3.44 Å, where Ca had 8 Se at 3.02 to 3.48 Å and 2 Si at 3.67 Å (of which 1 Si is now 4.06 Å away and 4 Se are now 3.77 to 4.40 Å away), and lies 0.9 Å off the site.", "These energies put the crystal 42 meV per atom above its competing phases of other formulas, so it is taken as level with them, which narrows the chemical potentials' range or fixes them.", "At a charge of −1 at least one starting structure didn't settle, or rearranged the whole cell, and is left out."]}, "run_times": {"this_property": ["Our DFT code, r²SCAN single point, 2 runs (8 atoms): 9 s (4×4×4 k-mesh) and 13 s (192 k-points) on 4 vCPUs (AMD EPYC).", "Our DFT code, r²SCAN single point with band energies, 2 runs (8 atoms, 108 k-points): 13 s (bands at 8 k-points) and 32 s (bands at 102 k-points) on 4 vCPUs (AMD EPYC).", "Our DFT code, HSE06 single point, 2 runs (8 atoms, 96 k-points): 8.1 to 8.9 min each on 16 vCPUs.", "Our DFT code, r²SCAN single point with band energies (8 atoms, 108 k-points, bands at 4 k-points): 13 s on 4 vCPUs (AMD EPYC).", "Our DFT code, r²SCAN DFPT Γ-point phonons, permittivity and Born charges with their ground state (8 atoms, 108 k-points, 500-point k-mesh for the density and further k-points of its own for the field's response): 3.3 min on 4 vCPUs (AMD EPYC 9R45).", "pydefect, finite-size charge corrections, 7 runs: 2 s each on 4 vCPUs, summing to 14 s.", "Its runs, timed or not, include those on the perfect crystal, and any on an element, but not those behind its hull of competing phases."]}}